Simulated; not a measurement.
{"formula": "Ni5AuGa4", "space_group": "P4/mmm", "property": "electric field gradients and quadrupole couplings", "method": {"name": "r²SCAN", "program": "our DFT code", "known_error": "These runs use's own PAW data, which differ from the ground state's."}, "notes": ["The gradients are for atoms at rest. Vzz is the tensor's principal value of largest size. A coupling is the size of eQVzz/h, for the isotope's tabulated quadrupole moment Q (Stone, IAEA, INDC(NDS)-0833, 2021). A site's number counts its element's sites in the structure's order.", "Spin–orbit coupling is left out, which can move the gradients at and beside Au. In our tests it moved some heavy elements' by next to nothing, and Bi's in Bi₂Se₃ by over half."], "caution": "Some of these results are doubtful; see the notes after them.", "values": {"sites": {"Ni1": {"Vzz_1e21_V_per_m2": null}, "Ni2": {"Vzz_1e21_V_per_m2": -0.6, "asymmetry": 0.0, "isotope": "61Ni", "quadrupole_coupling_size_MHz": 2.35, "highest_NQR_line_MHz": 1.17}, "Ni3": {"Vzz_1e21_V_per_m2": -0.49, "asymmetry": 0.0, "isotope": "61Ni", "quadrupole_coupling_size_MHz": 1.9, "highest_NQR_line_MHz": 0.952}, "Au": {"Vzz_1e21_V_per_m2": 2.37, "asymmetry": 0.0, "Vzz_axis": "along c", "isotope": "197Au", "quadrupole_coupling_size_MHz": 31.3, "highest_NQR_line_MHz": 15.7}, "Ga1": {"Vzz_1e21_V_per_m2": -0.2, "asymmetry": 0.0, "isotope": "69Ga", "quadrupole_coupling_size_MHz": 0.827, "highest_NQR_line_MHz": 0.413}, "Ga2": {"Vzz_1e21_V_per_m2": 0.53, "asymmetry": 0.0, "isotope": "69Ga", "quadrupole_coupling_size_MHz": 2.19, "highest_NQR_line_MHz": 1.09}}}, "structure": {"cell": {"a": 2.881, "c": 14.835}, "sites": [["Ni", "1a", 0, 0, 0], ["Ni", "2g", 0, 0, 0.1928], ["Ni", "2g", 0, 0, 0.3808], ["Au", "1d", 0.5, 0.5, 0.5], ["Ga", "2h", 0.5, 0.5, 0.0968], ["Ga", "2h", 0.5, 0.5, 0.2919]], "relaxed_in": "r²SCAN", "starting_structure": "a calculated one from the Alexandria database"}, "ground_state": {"method": "r²SCAN", "program": "our DFT code", "energy_above_hull_meV_per_atom": 54, "magnetic_order": "none"}, "notes_on_the_results": {"notes": ["In 10²¹ V/m², Vzz comes out as −0.21 (asymmetry 0.00) at Ni1. That isn't given as a value, since it changes much with the k-points.", "By Löwdin's projections in our DFT code, Au's d orbitals hold 9.70 electrons, and dxy + dx²−y² − (dxz + dyz)/2 − dz² is +0.03, with z along the axis of Vzz. These counts move charge from anions to cations, so they compare only between sites with like neighbours, and to about 0.03 electron. A positive imbalance makes Vzz more positive, but uneven p orbitals, which aren't counted, often outweigh it.", "The gradient at Au is less sure than the known error says. Those of linear gold(I) were 11 to 38% too small, and those of square-planar gold(III) up to 1.9 mm/s off, most of all where the measured one is near zero.", "The gradient at Ni2 and Ni3 is less sure than the known error says. In our repeats of gradients over 0.3 × 10²¹ V/m² that passed our other checks, our DFT code's and VASP's sizes differed by over a quarter at 17 of 48 sites of Ni, against 4% of the sites of most other elements.", "At Ni2, Ni3, Ga1 and Ga2, a coarser mesh of k-points may change the gradient by up to a quarter, or by 0.04 × 10²¹ V/m² where it is small."]}, "run_times": {"this_property": ["Our DFT code, r²SCAN single point with electric field gradients (10 atoms, 3,136 k-points): 1.9 min on 4 vCPUs (Intel Xeon).", "Our DFT code, r²SCAN single point with electric field gradients on a coarser k-mesh as a check (10 atoms, 1,452 k-points): 55 s on 4 vCPUs (Intel Xeon).", "Our DFT code, r²SCAN single point (10 atoms, 864 k-points): 61 s on 4 vCPUs (Intel Xeon).", "Together these used 16 vCPU-minutes."]}}